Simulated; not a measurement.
{"formula": "RbLiWS4", "space_group": "P2_1/m", "property": "orbital make-up of the electronic states", "method": {"name": "r²SCAN+rVV10, with Löwdin's projections of the states", "program": "our DFT code", "known_error": "In our tests on 61 crystals, our DFT code and VASP agreed within 0.05 eV on a centre and 1 point on a share nine times in ten, but another choice of orbitals often changes a share by 10 to 60% of itself, and typically moves a centre by 0.1 eV, or by 0.3 for an early metal's d and 0.7 for a metal's p."}, "notes": ["Our DFT code projects the states on free atoms' orbitals, made orthogonal by Löwdin's method, and our own script averages over energy, so counts and shares are approximate.", "A shell's centre is the mean energy of the middle 80% of its filled states, over all its element's atoms, and its marks are the means around their 10% and 90% points. Its count includes its share of the bonds, so a formally empty shell has one too.", "Energies are from the valence-band top, and states are counted down to −17 eV. A shell may have gaps between its marks, so its centre is a mean and needn't be a level. Weight in a distant band can pull a mark far out, and the centre too.", "The shares of the highest filled and the lowest empty state are means over any states that are degenerate with them. Those within 0.3 eV can differ, since a flatter band nearby can outweigh that state.", "The rest of the states lies in shells that aren't named, such as most elements' outer s, or in no orbital, as between the atoms. Most metals' empty p shells aren't projected on, so their neighbours' counts and shares take in part of that weight.", "These states are calculated without spin–orbit coupling, which would split Rb 4p and W 5d.", "The remaining notes are on the crystal's structure and ground state.", "The gap in r²SCAN+rVV10 is typically 20 to 30% too narrow, by our tests."], "values": {"filled_shells": {"Rb 4p": {"electrons_per_atom": 6.0, "centre_eV": -10.28, "lower_mark_eV": -10.3, "upper_mark_eV": -10.2}, "W 5d": {"electrons_per_atom": 4.6, "centre_eV": null, "lower_mark_eV": null, "upper_mark_eV": -2.6}, "S 3p": {"electrons_per_atom": 4.6, "centre_eV": -2.14, "lower_mark_eV": -3.6, "upper_mark_eV": -0.6}}, "shares_within_0.3_eV_of_the_valence_band_top_percent": {"S 3p": 97, "W 5d": 2, "the rest": 1}, "shares_within_0.3_eV_of_the_conduction_band_bottom_percent": {"W 5d": 56, "S 3p": 32, "the rest": 11}, "shares_of_the_highest_filled_state_percent": {"S 3p": 97, "W 5d": 2, "the rest": 1}, "shares_of_the_lowest_empty_state_percent": {"W 5d": 59, "S 3p": 30, "the rest": 12}}, "structure": {"cell": {"a": 5.948, "b": 7.147, "c": 9.2, "beta": 108.26}, "sites": [["Rb", "2e", 0.2015, 0.25, 0.3942], ["Li", "2e", 0.1893, 0.25, 0.8479], ["W", "2e", 0.6646, 0.25, 0.7992], ["S", "2e", 0.8295, 0.25, 0.6144], ["S", "2e", 0.9455, 0.25, 1.0184], ["S", "4f", 0.4388, 0.0035, 0.7808]], "relaxed_in": "r²SCAN+rVV10", "starting_structure": "a calculated one from the Alexandria database"}, "ground_state": {"method": "r²SCAN+rVV10", "program": "our DFT code", "energy_above_hull_meV_per_atom": 62, "magnetic_order": "none"}, "notes_on_the_results": {"notes": ["Part of W 5d lies far down, among the s bands, which pull its lower mark down to −8.5 eV, and can pull its centre too, which comes out at −3.41 eV, so neither is given as a value.", "The highest energy at which Rb 4p holds most of the states is −10.17 eV, and the next band begins 6.15 eV above that."]}, "run_times": {"this_property": ["Our DFT code, r²SCAN+rVV10 single point with density of states (14 atoms, 60 k-points, 560-point k-mesh for the density of states): 36 s on 16 vCPUs (Intel Xeon)."]}}